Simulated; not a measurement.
{"formula": "Ni2PdSi", "space_group": "Cmcm", "property": "optical response and colour of a metal", "method": {"name": "r²SCAN", "program": "dft", "known_error": "In our tests on 21 metals, its reflectance near 633 nm missed the measured one by 4 percentage points in the median, but by 19 to 28 in copper, TiN and AuAl₂, and in an earlier test by 38 in VN."}, "notes": ["The spectrum is that of independent particles, without local fields or spin–orbit coupling. The free electrons' damping isn't calculated, but taken as 0.1 eV. The transitions between bands are smeared by 0.1 eV, and their lifetimes, which would smooth peaks and dips, are left out.", "A reflectance is a flat surface's at normal incidence, and the colour is that of its mirror reflection in daylight. They and ε are means over polarisations. The film is free-standing and has that mean ε, and the sunlight is AM1.5G. The sphere is far smaller than the wavelength, and a value for a range is a mean over photon energy.", "The lowest plasmon is taken as the first energy at which ε₁ rises through zero with an ε₂ under 2, or under 5 if that zero is sharp. The strongest peak of energy loss can lie far higher. Over 8 eV ε₁ often grazes zero, so the plasmon can be many eV wide, and another zero could have counted. Its energy hasn't been tested against measurement."], "structure": {"cell": {"a": 3.496, "b": 8.314, "c": 6.639}, "sites": [["Ni", "8f", 0, 0.1421, 0.0565], ["Pd", "4c", 0, 0.4399, 0.25], ["Si", "4c", 0, 0.7311, 0.25]], "relaxed_in": "r²SCAN", "starting_structure": "a calculated one from the Alexandria database"}, "values": {"unscreened_plasma_energy_of_free_electrons_eV": 4.8, "least_unscreened_plasma_energy_over_polarisations_eV": 4.44, "polarisation_of_plasmon_and_onset": "along b", "lowest_plasmon_eV": 18.79, "interband_onset_eV": null, "reflectance_percent": {"450 nm": 50, "550 nm": 55, "633 nm": 58, "650 nm": 58}, "permittivity_at_633_nm": {"ε1": -5.1, "ε2": 19}, "interband_ε2": {"0.5 eV": 58, "0.75 eV": 41, "1 eV": 29, "1.25 eV": 23, "1.5 eV": 23, "2 eV": 18, "3 eV": 9.8, "5 eV": 6.8}, "plasmonic_quality_−ε1/ε2_at_633_nm": 0.27, "colour_CIELAB": {"L*": 79, "a*": 2, "b*": 6, "C*": 6}, "sunlight_absorbed_by_an_opaque_piece_percent": 39, "daylight_through_a_10_nm_film_percent": 29, "width_of_hyperbolic_range_eV": 0.0, "absorption_of_a_small_sphere_in_water_um2_per_um3": {"400 to 700 nm": 20, "700 to 1350 nm": 5.6}, "mean_interband_ε2_from_800_to_2500_nm": 33}, "ground_state": {"method": "r²SCAN", "program": "dft", "energy_above_hull_meV_per_atom": 44, "magnetic_order": "none"}, "notes_on_the_results": {"notes": ["The free electrons' plasma energy is 4.80 eV (4.4 along a, 5.0 along b and 4.9 along c). The plasmon is given for light polarised along b, where the crystal conducts best. That polarisation's ε₁ first rises through zero at 2.69 eV, but with an ε₂ of 9.6 that is too damped to count as a plasmon. The lowest zero that is sharp, or has little loss, is the plasmon at 18.79 eV.", "For light polarised along b, the ε₂ of the transitions between bands is already over 1 at 0.3 eV, the lowest energy that is looked at, so no onset is given. A clear window, in which it stays under 1 just above the plasmon, is looked for only where the plasmon lies under 5 eV.", "At 633 nm, depending on the polarisation, it reflects 59% along a, 54% along b and 62% along c, a contrast of 7 points by the unrounded values.", "The absorption of a small sphere of it in water has no strong, clear peak between 0.5 and 5 eV, but rises to 56 μm² per μm³ by 5 eV. The sphere's plasmon needs ε₁ near −3.5 and a small ε₂.", "From 2.69 eV to 4.54 eV, ε₁ is negative for one polarisation and positive for another, and that is the widest of several such stretches. But to count as hyperbolic it has to be larger in size than ε₂ in both, and no such range is 0.05 eV wide. Within that stretch it comes nearest at 3.04 eV, where ε is −1.3 + 11i along a, 1.5 + 10i along b and −3.7 + 8.1i along c."]}, "run_times": {"this_property": ["r²SCAN single point with independent-particle optics (8 atoms, 640 k-points, 62 empty bands): 24 min on 4 vCPUs (AMD EPYC)."]}}